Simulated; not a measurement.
{"series": "XPS lines: the dangling bond left at site 104 in a stack of HfO₂/SiO₂ on Si(001), and in stacks of the same bonding, by the high-κ layer's share of Zr", "what_changes": "the high-κ layer's share of Zr. The atom with the hole differs too, as each member says", "about": "These values are gathered from the members' own records, and the series may have further members that aren't given here. A pair of members is compared in the methods that have both. The methods disagree on it if two put it in opposite orders, each by more than any stated margin, and it's otherwise too close to tell if one is within that margin. Signs are counted likewise. A percentage is null where the mean size is within the margin. Agreement between methods doesn't show that they're right.", "quantities": [{"quantity": "the change that the defect makes in an atom's O 1s binding energy, in eV, with the defect in charge −1", "methods_and_checks": ["XPS binding energies by ΔSCF in VASP 6.6.1, with plane waves to 420 eV and PAW potentials, in the screened hybrid HSE06, the meta-GGA r²SCAN and the GGA PBEsol, each self-consistent. A binding energy is the total energy with one core electron taken from one atom, less the ground state's, with the atoms held. The valence electrons relax about the hole. The hole is spherical and has no spin, and the other core electrons are frozen, so there are no multiplets, spin–orbit splittings, satellites or widths. The structures were relaxed beforehand in our DFT code's HSE06. The runs have the one k-point (¼, ¼, ¼). The electron leaves the cell, and the hole's periodic images are removed by this study's own solution of Komsa and Pasquarello's model, with the layers' calculated optical permittivities. That leaves a lone hole at its nearest interface, with the thick layer on each side going on for ever, and with any layer of under 8.5 Å between them as it is. No layer has free carriers. The defect has the lowest form that a search found near its site, from starts that were built by rule or proposed by learned potentials. It's named as it was built, and its bonds show what it became. Only a few of the added and near atoms have a hole. Most near ones were picked for a bond to an added atom or for the largest change of their potential in our DFT code, so they aren't typical. Each charge has the spin that a search for lower electronic states found in our DFT code, and keeps it with the hole. Of the charges that stayed at the defect, those given are up to three that HSE06 has lowest as the Fermi level crosses the gap of Si, with the one at its top, and the neutral one of a bare O vacancy. None under −4 was tried, and those over +4 only for some impurities and added protons. The defect's own images are removed by that model too, with static permittivities, and its cell is lined up with the clean stack at the far atoms. Each binding energy is calculated as a difference from the same line in a gas, and put on an absolute scale by the measured O 1s at 539.9 eV in H₂O (as given in Huang, J. Chem. Theory Comput., 20, 7990, 2024). A shift uses no measured value. The valence edge of Si is its bulk's, at the layer's middle in the clean stack, in each functional's own bands, and a crystal's includes spin–orbit coupling. Its distance from this cell's last filled level is our DFT code's, with r²SCAN's for PBEsol. A measurement from the Fermi level is higher by that level's height over the edge. Against measurements, this study's HSE06 values (r²SCAN's at metals) were off on average by 0.32 eV (28.4%) in 55 shifts of atoms at interfaces or defects (with the right sign in 50 of the 51 of 0.3 eV or more), 0.33 eV (12.1%) in 16 shifts between layers (with the right sign in 16 of the 16 of 0.3 eV or more) and 0.42 eV (42% of a typical shift of 1 eV) in 38 lines counted from another element's or from a metal's Fermi level. Our marks are 25% with nine right signs in ten for each of the first two groups, and 0.5 eV for the third. By those, the first misses. Without GeO₂'s values, whose miss led us to change Ge's PAW file, the first group was 0.29 eV (26.6%) off, and the first misses. 49 more measured values have no calculated one. A measured peak's assignment to a bonding is itself often inferred, and some were measured on another shell, as Ga's and Ge's 3d. Of the shifts in the first two groups, O's 12 were 0.50 eV (32.1%) off. As a test of the frozen core, HSE06's shifts between gas molecules were set against all-electron ΔSCF in PySCF: O 1s was, on average over 15 shifts, 0.02 eV (1%) off. Each value is one atom's, in one small model, and atoms of one bonding differ by a few tenths of an eV in a glass. The core is frozen but for the hole."], "members": [{"member": "0%: a dangling bond on Si, backed by three Si (built at H104), 0.2 Å into the Si from interface 1: O103, 3.4 Å from the defect's centre, with bonds to two Si", "HSE06": -0.55, "r²SCAN": -0.53, "PBEsol": -0.45}, {"member": "100%: a dangling bond on Si, backed by three Si (built at H104), 0.2 Å into the Si from interface 1: O103, 3.4 Å from the defect's centre, with bonds to two Si", "HSE06": -0.54, "r²SCAN": -0.52, "PBEsol": -0.44}, {"member": "48%: a dangling bond on Si, backed by three Si (built at H104), 0.2 Å into the Si from interface 1: O103, 3.4 Å from the defect's centre, with bonds to two Si", "HSE06": -0.55, "r²SCAN": -0.53, "PBEsol": -0.44}], "agreement": {"margin": 0.1, "all methods": {"on_each_member's_sign": {"agree": 3, "disagree": 0}, "on_each_pair's_order": {"agree": 0, "disagree": 0, "too_close_to_tell": 3}}, "r²SCAN against HSE06": {"on_each_member's_sign": {"agree": 3, "disagree": 0}, "on_each_pair's_order": {"agree": 0, "disagree": 0, "too_close_to_tell": 3}, "mean_difference": 0.02, "mean_absolute_difference_as_percent_of_the_mean_size": 3.7, "mean_absolute_difference_in_changes_between_members_as_percent_of_their_mean_size": null}, "PBEsol against HSE06": {"on_each_member's_sign": {"agree": 3, "disagree": 0}, "on_each_pair's_order": {"agree": 0, "disagree": 0, "too_close_to_tell": 3}, "mean_difference": 0.103, "mean_absolute_difference_as_percent_of_the_mean_size": 18.9, "mean_absolute_difference_in_changes_between_members_as_percent_of_their_mean_size": null}}}, {"quantity": "the change that the defect makes in an atom's Si 2p binding energy, in eV, with the defect in charge −1", "methods_and_checks": ["XPS binding energies by ΔSCF in VASP 6.6.1, with plane waves to 420 eV and PAW potentials, in the screened hybrid HSE06, the meta-GGA r²SCAN and the GGA PBEsol, each self-consistent. A binding energy is the total energy with one core electron taken from one atom, less the ground state's, with the atoms held. The valence electrons relax about the hole. The hole is spherical and has no spin, and the other core electrons are frozen, so there are no multiplets, spin–orbit splittings, satellites or widths. The structures were relaxed beforehand in our DFT code's HSE06. The runs have the one k-point (¼, ¼, ¼). The electron leaves the cell, and the hole's periodic images are removed by this study's own solution of Komsa and Pasquarello's model, with the layers' calculated optical permittivities. That leaves a lone hole at its nearest interface, with the thick layer on each side going on for ever, and with any layer of under 8.5 Å between them as it is. No layer has free carriers. The defect has the lowest form that a search found near its site, from starts that were built by rule or proposed by learned potentials. It's named as it was built, and its bonds show what it became. Only a few of the added and near atoms have a hole. Most near ones were picked for a bond to an added atom or for the largest change of their potential in our DFT code, so they aren't typical. Each charge has the spin that a search for lower electronic states found in our DFT code, and keeps it with the hole. Of the charges that stayed at the defect, those given are up to three that HSE06 has lowest as the Fermi level crosses the gap of Si, with the one at its top, and the neutral one of a bare O vacancy. None under −4 was tried, and those over +4 only for some impurities and added protons. The defect's own images are removed by that model too, with static permittivities, and its cell is lined up with the clean stack at the far atoms. Each binding energy is calculated as a difference from the same line in a gas, and put on an absolute scale by the measured Si 2p at 107.3 eV in SiH₄ (as given in Ozaki, arXiv:1607.05544, 2016). A shift uses no measured value. The valence edge of Si is its bulk's, at the layer's middle in the clean stack, in each functional's own bands, and a crystal's includes spin–orbit coupling. Its distance from this cell's last filled level is our DFT code's, with r²SCAN's for PBEsol. A measurement from the Fermi level is higher by that level's height over the edge. Against measurements, this study's HSE06 values (r²SCAN's at metals) were off on average by 0.32 eV (28.4%) in 55 shifts of atoms at interfaces or defects (with the right sign in 50 of the 51 of 0.3 eV or more), 0.33 eV (12.1%) in 16 shifts between layers (with the right sign in 16 of the 16 of 0.3 eV or more) and 0.42 eV (42% of a typical shift of 1 eV) in 38 lines counted from another element's or from a metal's Fermi level. Our marks are 25% with nine right signs in ten for each of the first two groups, and 0.5 eV for the third. By those, the first misses. Without GeO₂'s values, whose miss led us to change Ge's PAW file, the first group was 0.29 eV (26.6%) off, and the first misses. 49 more measured values have no calculated one. A measured peak's assignment to a bonding is itself often inferred, and some were measured on another shell, as Ga's and Ge's 3d. Of the shifts in the first two groups, Si's 36 were 0.20 eV (10.8%) off. As a test of the frozen core, HSE06's shifts between gas molecules were set against all-electron ΔSCF in PySCF: Si 2p was, on average over 5 shifts, 0.26 eV (12%) too large. Each value is one atom's, in one small model, and atoms of one bonding differ by a few tenths of an eV in a glass. The core is frozen but for the hole."], "members": [{"member": "0%: a dangling bond on Si, backed by three Si (built at H104), 0.2 Å into the Si from interface 1: Si93, 0.0 Å from the defect's centre, with bonds to three Si", "HSE06": -1.5, "r²SCAN": -1.47, "PBEsol": -1.24}, {"member": "100%: a dangling bond on Si, backed by three Si (built at H104), 0.2 Å into the Si from interface 1: Si93, 0.0 Å from the defect's centre, with bonds to three Si", "HSE06": -1.49, "r²SCAN": -1.46, "PBEsol": -1.23}, {"member": "48%: a dangling bond on Si, backed by three Si (built at H104), 0.2 Å into the Si from interface 1: Si93, 0.0 Å from the defect's centre, with bonds to three Si", "HSE06": -1.5, "r²SCAN": -1.47, "PBEsol": -1.24}], "agreement": {"margin": 0.1, "all methods": {"on_each_member's_sign": {"agree": 3, "disagree": 0}, "on_each_pair's_order": {"agree": 0, "disagree": 0, "too_close_to_tell": 3}}, "r²SCAN against HSE06": {"on_each_member's_sign": {"agree": 3, "disagree": 0}, "on_each_pair's_order": {"agree": 0, "disagree": 0, "too_close_to_tell": 3}, "mean_difference": 0.03, "mean_absolute_difference_as_percent_of_the_mean_size": 2.0, "mean_absolute_difference_in_changes_between_members_as_percent_of_their_mean_size": null}, "PBEsol against HSE06": {"on_each_member's_sign": {"agree": 3, "disagree": 0}, "on_each_pair's_order": {"agree": 0, "disagree": 0, "too_close_to_tell": 3}, "mean_difference": 0.26, "mean_absolute_difference_as_percent_of_the_mean_size": 17.4, "mean_absolute_difference_in_changes_between_members_as_percent_of_their_mean_size": null}}}, {"quantity": "the change that the defect makes in an atom's O 1s binding energy, in eV, with the defect in charge 0", "methods_and_checks": ["XPS binding energies by ΔSCF in VASP 6.6.1, with plane waves to 420 eV and PAW potentials, in the screened hybrid HSE06, the meta-GGA r²SCAN and the GGA PBEsol, each self-consistent. A binding energy is the total energy with one core electron taken from one atom, less the ground state's, with the atoms held. The valence electrons relax about the hole. The hole is spherical and has no spin, and the other core electrons are frozen, so there are no multiplets, spin–orbit splittings, satellites or widths. The structures were relaxed beforehand in our DFT code's HSE06. The runs have the one k-point (¼, ¼, ¼). The electron leaves the cell, and the hole's periodic images are removed by this study's own solution of Komsa and Pasquarello's model, with the layers' calculated optical permittivities. That leaves a lone hole at its nearest interface, with the thick layer on each side going on for ever, and with any layer of under 8.5 Å between them as it is. No layer has free carriers. The defect has the lowest form that a search found near its site, from starts that were built by rule or proposed by learned potentials. It's named as it was built, and its bonds show what it became. Only a few of the added and near atoms have a hole. Most near ones were picked for a bond to an added atom or for the largest change of their potential in our DFT code, so they aren't typical. Each charge has the spin that a search for lower electronic states found in our DFT code, and keeps it with the hole. Of the charges that stayed at the defect, those given are up to three that HSE06 has lowest as the Fermi level crosses the gap of Si, with the one at its top, and the neutral one of a bare O vacancy. None under −4 was tried, and those over +4 only for some impurities and added protons. The defect's own images are removed by that model too, with static permittivities, and its cell is lined up with the clean stack at the far atoms. Each binding energy is calculated as a difference from the same line in a gas, and put on an absolute scale by the measured O 1s at 539.9 eV in H₂O (as given in Huang, J. Chem. Theory Comput., 20, 7990, 2024). A shift uses no measured value. The valence edge of Si is its bulk's, at the layer's middle in the clean stack, in each functional's own bands, and a crystal's includes spin–orbit coupling. Its distance from this cell's last filled level is our DFT code's, with r²SCAN's for PBEsol. A measurement from the Fermi level is higher by that level's height over the edge. Against measurements, this study's HSE06 values (r²SCAN's at metals) were off on average by 0.32 eV (28.4%) in 55 shifts of atoms at interfaces or defects (with the right sign in 50 of the 51 of 0.3 eV or more), 0.33 eV (12.1%) in 16 shifts between layers (with the right sign in 16 of the 16 of 0.3 eV or more) and 0.42 eV (42% of a typical shift of 1 eV) in 38 lines counted from another element's or from a metal's Fermi level. Our marks are 25% with nine right signs in ten for each of the first two groups, and 0.5 eV for the third. By those, the first misses. Without GeO₂'s values, whose miss led us to change Ge's PAW file, the first group was 0.29 eV (26.6%) off, and the first misses. 49 more measured values have no calculated one. A measured peak's assignment to a bonding is itself often inferred, and some were measured on another shell, as Ga's and Ge's 3d. Of the shifts in the first two groups, O's 12 were 0.50 eV (32.1%) off. As a test of the frozen core, HSE06's shifts between gas molecules were set against all-electron ΔSCF in PySCF: O 1s was, on average over 15 shifts, 0.02 eV (1%) off. Each value is one atom's, in one small model, and atoms of one bonding differ by a few tenths of an eV in a glass. The core is frozen but for the hole."], "members": [{"member": "0%: a dangling bond on Si, backed by three Si (built at H104), 0.6 Å into the Si from interface 1: O103, 3.4 Å from the defect's centre, with bonds to two Si", "HSE06": -0.01, "r²SCAN": -0.02}, {"member": "100%: a dangling bond on Si, backed by three Si (built at H104), 0.6 Å into the Si from interface 1: O103, 3.4 Å from the defect's centre, with bonds to two Si", "HSE06": -0.01, "r²SCAN": -0.02}, {"member": "48%: a dangling bond on Si, backed by three Si (built at H104), 0.6 Å into the Si from interface 1: O103, 3.4 Å from the defect's centre, with bonds to two Si", "HSE06": -0.01, "r²SCAN": -0.02, "PBEsol": -0.07}], "agreement": {"margin": 0.1, "all methods": {"on_each_member's_sign": {"agree": 0, "disagree": 0, "too_close_to_tell": 3}, "on_each_pair's_order": {"agree": 0, "disagree": 0, "too_close_to_tell": 3}}, "r²SCAN against HSE06": {"on_each_member's_sign": {"agree": 0, "disagree": 0, "too_close_to_tell": 3}, "on_each_pair's_order": {"agree": 0, "disagree": 0, "too_close_to_tell": 3}, "mean_difference": -0.01, "mean_absolute_difference_as_percent_of_the_mean_size": null, "mean_absolute_difference_in_changes_between_members_as_percent_of_their_mean_size": null}}}]}